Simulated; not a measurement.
{"formula": "YTi", "space_group": "Pbcm", "property": "altermagnetism and spin splitting", "method": {"name": "r²SCAN", "program": "dft", "known_error": "Its classing of a given order agreed with a second analysis for all 137 antiferromagnets in our tests, so it is as sure as the calculated order and structure."}, "notes": ["The remaining notes are on the crystal's structure and ground state.", "r²SCAN can give a metal moments that are too large, or that the real one lacks, and can choose the wrong order."], "values": {"is_altermagnet": false, "largest_spin_moment_within_a_sphere_μB": 0.9, "best_other_order_less_best_altermagnet_meV_per_magnetic_atom": -25}, "structure": {"cell": {"a": 8.022, "b": 5.122, "c": 5.003}, "sites": [["Y", "4d", 0.1775, 0.0127, 0.25], ["Ti", "4d", 0.4264, 0.5649, 0.25]], "relaxed_in": "r²SCAN", "starting_structure": "a calculated one from the Open Quantum Materials Database"}, "ground_state": {"method": "r²SCAN", "program": "dft", "energy_above_hull_meV_per_atom": 94, "magnetic_order": "antiferromagnetic"}, "notes_on_the_results": {"notes": ["In the calculated order, spins are parallel out to 2.82 Å, and opposed in all of the Ti–Ti pairs at 2.85 Å and in all at 3.14 Å. The real crystal's pattern can be another.", "It isn't an altermagnet, since an inversion takes one spin's atoms to the other's, which makes the two spins' bands the same at every k-point. Of the orders that were searched, the best altermagnet lies 25 meV per Ti higher. That compares the best order of each sort on the structure and k-points of the search's rougher runs, and so leaves out what each gains by relaxing. The two oppose about the same shares of the near pairs of spins, so a list of orders by those shares may show them as one."]}}